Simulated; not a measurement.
{"formula": "K3Mg2PaS6", "space_group": "C2/m", "property": "effective masses", "method": {"name": "r²SCAN without spin–orbit coupling or phonons, as the bare bands' conductivity masses, averaged over each edge's carriers at 300 K", "program": "The DFT code and BoltzTraP2 26.3.1"}, "notes": ["A carrier's mass is the harmonic mean over directions.", "The distance to the next band is the least at one k-point, among the states within 0.1 eV of the edge.", "A density-of-states mass gives the effective density of states at 300 K, and can lie under the conductivity mass where a band isn't parabolic.", "Values are capped at 50 mₑ. A heavier mass is only rough, and the interpolation's noise can make it far too light.", "In reality an actinide's 5f bands are much changed by spin–orbit coupling and by correlation, which are left out, so the figures for any edge that is made of them are only a rough guide.", "Coordinates of k are in the reciprocal axes of the conventional cell.", "The remaining notes are on the crystal's structure and ground state.", "Few compounds of Pa have been made, so a missing competing phase is likelier than usual.", "The gap in r²SCAN is typically 20 to 30% too narrow, by our tests.", "With spin–orbit coupling a gap in r²SCAN is usually too narrow, so it needn't be nearer the real one than the gap without."], "caution": "Some of these results are doubtful; see the notes after them.", "values": {"electron_mass_mₑ": "over 50", "electron_masses_by_direction_mₑ": {"along b": "over 50", "at 16° from a": "over 50", "at 16° from the normal to the ab plane": "over 50"}, "electron_density_of_states_mass_mₑ": 25, "effective_density_of_conduction_states_at_300_K_per_cm3": 3.2e+21, "conduction_bottom_at": "zone-boundary point k = (0, 1, 0.5)", "distance_to_the_next_conduction_band_eV": 0.18, "hole_mass_mₑ": 1.7, "hole_masses_by_direction_mₑ": {"along a": 1.1, "along b": 1.2, "normal to the ab plane": 15}, "hole_density_of_states_mass_mₑ": 3.4, "effective_density_of_valence_states_at_300_K_per_cm3": 1.6e+20, "valence_top_at": "near k = (0.66, 0, −0.07)", "distance_to_the_next_valence_band_eV": 0.09}, "structure": {"cell": {"a": 6.75, "b": 11.696, "c": 7.643, "beta": 107.05}, "sites": [["K", "2a", 0, 0, 0], ["K", "4g", 0, 0.3304, 0], ["Mg", "4h", 0, 0.1663, 0.5], ["Pa", "2d", 0, 0.5, 0.5], ["S", "4i", 0.2339, 0, 0.6972], ["S", "8j", 0.2316, 0.334, 0.6961]], "relaxed_in": "r²SCAN", "starting_structure": "a calculated one from the Alexandria database"}, "ground_state": {"method": "r²SCAN", "program": "dft", "energy_above_hull_meV_per_atom": 12, "magnetic_order": "none"}, "notes_on_the_results": {"notes": ["Electrons, whose edge lies at the zone-boundary point k = (0, 1, 0.5): 160 mₑ along b, 170 at 16° from a and 190 at 16° from the normal to the ab plane, with a harmonic mean of 170. Their density-of-states mass, with all bands and valleys, is 25.4 mₑ. At the edge's own wavevector, the next band lies 0.28 eV higher. Among the states within 0.1 eV of the edge, that vertical distance falls to about 0.18 eV."], "on_the_method": {"known_error": "We have no test on bands as narrow as its electrons', whose masses depend strongly on the functional, and whose real carriers often hop as small polarons."}}, "run_times": {"this_property": ["r²SCAN single point with band energies, 5 runs (12 atoms, 40 k-points): from 6 s (bands at 55 k-points) to 18 s (bands at 320 k-points) on 16 vCPUs, summing to 65 s.", "r²SCAN single point with band energies (12 atoms, 40 k-points, bands at 1 k-point): 5 s on 4 vCPUs (AMD EPYC).", "BoltzTraP2, band interpolation and Boltzmann transport (12 atoms, 9 bands, 564 irreducible k-points): 10 s on 4 vCPUs (Intel Xeon).", "Together these used 18 vCPU-minutes."]}}